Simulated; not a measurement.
{"formula": "SnF3", "space_group": "Fm-3m", "property": "band gap under pressure", "method": {"name": "r²SCAN, from cells of slightly less and more volume with the shape and atoms relaxed, at 0 K", "program": "dft", "known_error": "In our tests of r²SCAN on nine mostly stiff crystals without moments, the gap's dE/d ln V was on average 1.0 eV from the measured one and its dE/dP 7 meV per GPa, though a soft crystal's error per GPa can be many times that."}, "notes": ["The slopes leave out spin–orbit coupling, which can change them.", "The remaining notes are on the crystal's structure and ground state.", "A real form can lie above another if it is made at high pressure or temperature. DFT can also misrank two forms, as r²SCAN puts rutile above anatase, and hcp Co above bcc.", "The gap of a halide in r²SCAN is typically 25 to 35% too narrow, by our tests."], "caution": "The crystal's structure or ground state is in some doubt; see the notes after the results.", "values": {"gap_slope_with_pressure_meV_per_GPa": -117, "gap_slope_with_log_volume_eV": 6.42, "least_direct_gap_slope_with_log_volume_eV": 6.59, "hydrostatic_bulk_modulus_GPa": 54.7}, "structure": {"cell": {"a": 8.703}, "sites": [["Sn", "4a", 0, 0, 0], ["Sn", "4b", 0.5, 0.5, 0.5], ["F", "24e", 0.2273, 0, 0]], "relaxed_in": "r²SCAN", "starting_structure": "a calculated one from the Materials Project"}, "ground_state": {"method": "r²SCAN", "program": "dft", "energy_above_hull_meV_per_atom": 36, "band_gap_eV": 3.38, "band_gap_with_spin_orbit_eV": 3.37, "magnetic_order": "none"}, "notes_on_the_results": {"notes": ["With 2% less and more volume (steps of 0.02 in ln V), and the shape and atoms relaxed, the pressure changes by +1.15 and −1.03 GPa, which is a bulk modulus of 54.7 GPa.", "The r²SCAN gap changes by −130 meV when squeezed and by +127 meV when stretched, so dE/d ln V is 6.42 eV and dE/dP is −117.3 meV per GPa.", "The least direct gap changes by −132 meV when squeezed and by +131 meV when stretched, so its dE/d ln V is 6.59 eV and its dE/dP is −120.4 meV per GPa.", "The remaining notes are on the crystal's structure and ground state.", "The crystal lies 36 meV per atom above another structure of this formula, one built by analogy with a form of SnGeF₆, in space group C2/c."]}, "run_times": {"this_property": ["r²SCAN relaxation in a fixed cell, 3 runs (8 atoms, 6×6×6 k-mesh): from 9 s (3 steps) to 12 s (4 steps) on 4 vCPUs (AMD EPYC), summing to 32 s.", "r²SCAN single point with band energies, 3 runs (8 atoms, 4×4×4 k-mesh): from 5 s to 6 s (both of those: bands at 22 k-points) on 4 vCPUs (AMD EPYC), summing to 17 s.", "Together these used 3.3 vCPU-minutes."]}}